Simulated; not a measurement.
{"formula": "Ce3CmZr4O14", "space_group": "R-3m", "property": "band gap", "method": {"name": "HSE06, without phonons or spin–orbit coupling", "program": "dft", "known_error": "We have no test on such magnets, and in our tests on four magnetic dioxides of actinides HSE06 missed the measured gap by 0.3 eV on average."}, "notes": ["Spin–orbit coupling, which is left out, splits a partly filled f shell, and may change this gap markedly.", "The remaining notes are on the crystal's structure and ground state.", "Nearly all the compounds of Cm from which the hull is built are copies of like elements' compounds, so a missing competing phase is likelier than usual.", "r²SCAN+U can choose the wrong magnetic order, or give one to a crystal that really has none."], "caution": "The crystal's structure or ground state is in some doubt; see the notes after the results.", "structure": {"cell": {"a": 7.594, "c": 18.58}, "sites": [["Ce", "9d", 0.5, 0, 0.5], ["Cm", "3a", 0, 0, 0], ["Zr", "3b", 0, 0, 0.5], ["Zr", "9e", 0.5, 0, 0], ["O", "6c", 0, 0, 0.1241], ["O", "18h", 0.1387, 0.8613, 0.4443], ["O", "18h", 0.1396, 0.8604, 0.6943]], "relaxed_in": "r²SCAN+U (U = 1 eV on Ce)", "starting_structure": "a guess, made by putting other elements into another crystal's structure, with its cell estimated from like compounds, by learned potentials and a fit to DFT's volumes"}, "values": {"band_gap_eV": 3.08, "gap_type": "direct", "valence_top_at": "Γ", "conduction_bottom_at": "Γ", "least_direct_gap_eV": 3.08, "band_gap_with_spin_orbit_eV": null, "sizes_of_the_largest_moments_within_atomic_spheres_μB": {"Cm": 6.4, "Ce": 0.94}}, "ground_state": {"method": "r²SCAN+U", "program": "dft", "energy_above_hull_meV_per_atom": 0, "band_gap_eV": 1.54, "band_gap_with_spin_orbit_eV": 1.5, "magnetic_order": "ferromagnetic", "kind_of_order_is_decided_in_this_method": false}, "notes_on_the_results": {"notes": ["Both edges belong to the majority spin.", "HSE06 with spin–orbit coupling isn't set up here for magnets. The change that the coupling makes in r²SCAN+U would leave a gap of 3.04 eV, but what it does to this partly filled shell there needn't hold in HSE06.", "The remaining notes are on the crystal's structure and ground state.", "The magnetic order is undecided, since the lowest states are too close to rank with confidence.", "The gap depends on the order: in r²SCAN+U and on the same k-points, another state, with opposed spins and no net moment, has a gap that is 0.06 eV wider."]}, "run_times": {"this_property": ["HSE06 single point with band energies (22 atoms, 3×3×3 k-mesh, bands at 4 k-points, spin-polarised): 10 min on 16 vCPUs (Intel Xeon)."]}}